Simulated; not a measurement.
{"formula": "EuO", "space_group": "Fm-3m", "property": "sound speeds, the Debye temperature, and rough estimates of the thermal conductivity", "method": {"name": "Christoffel's equation for sound, starting from the crystal as relaxed in vdW-DF2", "program": "VASP 6.6.1", "run_in": "vdW-DF2", "by_quantity": ["Debye temperature, longitudinal speed of sound, transverse speed of sound: vdW-DF2, from the elastic constants"], "in_general": "The elastic constants, from strained cells in the ground state's own method, give the speeds and the Debye temperature. Cahill's model gives the conductivity of a glass, and Slack's formula a rough one for the crystal, with no scattering calculated and the anharmonicity guessed from Poisson's ratio. In our test on 51 measured crystals, with r²SCAN's elastic constants, Slack's was typically off by a factor of 2.6, either way. The ground state's own program gives the stresses. Our own scripts fit the elastic constants to them, and apply the published formulas.", "caveats": ["The ground state's runs didn't search the filling of the open d or f shell, so a state of lower energy, perhaps with a gap, may have been missed."]}, "values": {"longitudinal_sound_speed_of_a_polycrystal_in_km/s": 4.54, "shear_sound_speed_of_a_polycrystal_in_km/s": 2.66, "Debye_mean_of_the_sound_speeds_in_km/s": 2.95, "highest_sound_speed_in_any_direction_in_km/s": 4.69, "lowest_sound_speed_in_any_direction_in_km/s": 2.54, "acoustic_impedance_of_a_polycrystal_in_MRayl": 36.4, "Debye_temperature_from_the_elastic_constants_in_K": 339, "least_lattice_thermal_conductivity_at_300_K_by_Cahill's_model_in_W/(m_K)": 0.76, "lattice_thermal_conductivity_at_300_K_by_Slack's_formula_in_W/(m_K)": null}, "structure": {"cell": {"a": 5.182}, "sites": [["Eu", "4a", 0, 0, 0], ["O", "4b", 0.5, 0.5, 0.5]], "relaxed_in": "vdW-DF2", "starting_structure": "a measured one from the Crystallography Open Database"}, "notes_on_the_results": {"notes": ["Sound, from the elastic constants by VASP's vdW-DF2: in a polycrystal 4.54 km/s lengthwise and 2.66 in shear, from a bulk modulus of 89.2 GPa, a shear modulus of 56.8 GPa and a density of 8.02 g/cm³. Its acoustic impedance is 36.4 MRayl.", "The three waves' speeds in km/s are 4.69, 2.54 and 2.54 along a. Over all directions they range from 2.54 to 4.69.", "Debye temperature: 339 K, from a mean speed of 2.95 km/s, which is over the single crystal's directions and weights the slowest waves most.", "Cahill's model gives 0.76 W/(m K) at 300 K for the conductivity that its lattice would have as a glass, which is roughly the least that it could have.", "In vdW-DF2 it is a metal, whose electrons carry and scatter heat, so Slack's estimate is left out."]}, "run_times": {"this_calculation": ["The learned potential PET-OMat, finite-difference Hessian to precondition DFT's relaxation, 3 runs (2 atoms): 1 s each on 4 vCPUs (AMD EPYC), summing to 3 s.", "VASP, vdW-DF2 relaxation in a fixed cell for the elastic constants, 3 runs (2 atoms, 22×22×22 k-mesh, spin-polarised, 1 step): 85 s to 6.9 min each on 16 vCPUs, summing to 14 min.", "Together these used 3.8 vCPU-hours."]}}